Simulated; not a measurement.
{"formula": "Na3Y2ScTe6", "space_group": "C2/m", "property": "orbital make-up of the electronic states", "method": {"name": "r²SCAN+rVV10, with Löwdin's projections of the states", "program": "our DFT code", "known_error": "In our tests on 61 crystals, our DFT code and VASP agreed within 0.05 eV on a centre and 1 point on a share nine times in ten, but another choice of orbitals often changes a share by 10 to 60% of itself, and typically moves a centre by 0.1 eV, or by 0.3 for an early metal's d and 0.7 for a metal's p."}, "notes": ["Our DFT code projects the states on free atoms' orbitals, made orthogonal by Löwdin's method, and our own script averages over energy, so counts and shares are approximate.", "A shell's centre is the mean energy of the middle 80% of its filled states, over all its element's atoms, and its marks are the means around their 10% and 90% points. Its count includes its share of the bonds, so a formally empty shell has one too.", "Energies are from the valence-band top, and states are counted down to −17 eV. A shell may have gaps between its marks, so its centre is a mean and needn't be a level. Weight in a distant band can pull a mark far out, and the centre too.", "The shares of the highest filled and the lowest empty state are means over any states that are degenerate with them. Those within 0.3 eV can differ, since a flatter band nearby can outweigh that state.", "The rest of the states lies in shells that aren't named, such as most elements' outer s, or in no orbital, as between the atoms. Most metals' empty p shells aren't projected on, so their neighbours' counts and shares take in part of that weight.", "The d shells of Y and Sc are wide enough to take in part of the neighbours' states, so their weight in the filled states can be too high.", "These states are calculated without spin–orbit coupling, which would split Te 5p.", "The remaining notes are on the crystal's structure and ground state.", "The gap in r²SCAN+rVV10 is typically 20 to 30% too narrow, by our tests.", "With spin–orbit coupling a gap in r²SCAN+rVV10 is usually too narrow, so it needn't be nearer the real one than the gap without."], "structure": {"cell": {"a": 7.511, "b": 13.015, "c": 7.834, "beta": 108.65}, "sites": [["Na", "2a", 0, 0, 0], ["Na", "4g", 0, 0.3297, 0], ["Y", "4h", 0, 0.1661, 0.5], ["Sc", "2d", 0, 0.5, 0.5], ["Te", "4i", 0.2555, 0, 0.7316], ["Te", "8j", 0.238, 0.3388, 0.7313]], "relaxed_in": "r²SCAN+rVV10", "starting_structure": "a calculated one from the Alexandria database"}, "values": {"filled_shells": {"Y 4d": {"electrons_per_atom": 1.8, "centre_eV": null, "lower_mark_eV": null, "upper_mark_eV": -1.2}, "Sc 3d": {"electrons_per_atom": 1.6, "centre_eV": -2.04, "lower_mark_eV": null, "upper_mark_eV": -1.2}, "Te 5s": {"electrons_per_atom": 1.7, "centre_eV": -10.41, "lower_mark_eV": -10.8, "upper_mark_eV": -9.7}, "Te 5p": {"electrons_per_atom": 4.8, "centre_eV": -1.97, "lower_mark_eV": -3.3, "upper_mark_eV": -0.8}}, "shares_within_0.3_eV_of_the_valence_band_top_percent": {"Te 5p": 95, "Y 4d": 2, "Sc 3d": 1, "the rest": 1}, "shares_within_0.3_eV_of_the_conduction_band_bottom_percent": {"Sc 3d": 44, "Y 4d": 40, "Te 5p": 7, "the rest": 9}, "shares_of_the_highest_filled_state_percent": {"Te 5p": 99, "the rest": 1}, "shares_of_the_lowest_empty_state_percent": {"Y 4d": 44, "Sc 3d": 40, "Te 5p": 5, "the rest": 10}}, "ground_state": {"method": "r²SCAN+rVV10", "program": "our DFT code", "energy_above_hull_meV_per_atom": 5, "magnetic_order": "none"}, "notes_on_the_results": {"notes": ["Part of Y 4d lies far down, among the s bands, which pull its lower mark down to −9.0 eV, and can pull its centre too, which comes out at −2.67 eV, so neither is given as a value.", "Part of Sc 3d lies far down, among the s bands, which pull its lower mark down to −6.2 eV, so that isn't given as a value."]}, "run_times": {"this_property": ["Our DFT code, r²SCAN+rVV10 single point with density of states (12 atoms, 4×4×4 k-mesh, 648-point k-mesh for the density of states): 59 s on 16 vCPUs (Intel Xeon)."]}}